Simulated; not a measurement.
{"formula": "BaAlGe", "space_group": "P6_3/mmc", "property": "plasma frequency and Fermi velocity", "method": {"name": "r²SCAN", "program": "The DFT code and BoltzTraP2 26.3.1", "known_error": "In our tests on 28 metals, its plasma frequencies missed the measured ones by 13% in the median and were mostly too high, most of all in the magnets Fe and FeSn, at 1.7 and 2.6 times the measured."}, "notes": ["BoltzTraP2 interpolated the bands from 845 irreducible k-points. The sums over the Fermi surface are at 300 K, without spin–orbit coupling. The plasma frequency is Drude's, unscreened. All electrons are taken to have one mean free path λ, which isn't calculated. Correlations that make electrons heavier are left out."], "structure": {"cell": {"a": 4.348, "c": 20.846}, "sites": [["Ba", "2a", 0, 0, 0], ["Ba", "2b", 0, 0, 0.25], ["Al", "4f", "1/3", "2/3", 0.1269], ["Ge", "4f", "1/3", "2/3", 0.6229]], "relaxed_in": "r²SCAN", "starting_structure": "a calculated one from the Alexandria database"}, "values": {"plasma_frequency_eV": 3.31, "rms_fermi_velocity_1e5_m_per_s": 5.09, "resistivity_times_mean_free_path_1e-16_ohm_m2": 23.3, "lowest_plasma_frequency_eV": 2.15, "highest_plasma_frequency_eV": 3.75, "resistivity_times_mean_free_path_along_best_axis_1e-16_ohm_m2": 18.2, "resistivity_times_mean_free_path_along_worst_axis_1e-16_ohm_m2": 54.0}, "ground_state": {"method": "r²SCAN", "program": "dft", "energy_above_hull_meV_per_atom": 0, "magnetic_order": "none"}, "notes_on_the_results": {"notes": ["The plasma frequency is 3.75 eV in the ab plane and 2.15 along c, with a root mean square of 3.31. On their own k-mesh, these sums have 0.46 states per eV and atom at the Fermi level.", "The resistivity times λ is 18.2 × 10⁻¹⁶ Ω m² in the ab plane and 54.0 along c, with a harmonic mean of 23.3."]}, "run_times": {"this_property": ["r²SCAN single point with band energies (12 atoms, 162 k-points, bands at 32 k-points): 21 s on 4 vCPUs (AMD EPYC).", "r²SCAN single point with band energies, 8 runs (12 atoms, 162 k-points): from 12 s (bands at 81 k-points) to 32 s (bands at 845 k-points) on 16 vCPUs (AMD EPYC), summing to 2.6 min.", "BoltzTraP2, band interpolation and Boltzmann transport, 5 runs (12 atoms): from 3 s (5 bands, 32 irreducible k-points) to 12 s (6 bands, 845 irreducible k-points) on 4 vCPUs (AMD EPYC), summing to 30 s.", "Together these used 46 vCPU-minutes."]}}